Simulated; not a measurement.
{"formula": "ZrTi2Fe3", "space_group": "P4/mmm", "property": "optical response and colour of a metal", "method": {"name": "r²SCAN", "program": "dft", "known_error": "In our tests on 21 metals, its reflectance near 633 nm missed the measured one by 4 percentage points in the median, but by 19 to 28 in copper, TiN and AuAl₂, and in an earlier test by 38 in VN."}, "notes": ["The spectrum is that of independent particles, without local fields or spin–orbit coupling. The free electrons' damping isn't calculated, but taken as 0.1 eV. The transitions between bands are smeared by 0.1 eV, and their lifetimes, which would smooth peaks and dips, are left out.", "A reflectance is a flat surface's at normal incidence, and the colour is that of its mirror reflection in daylight. They and ε are means over polarisations. The film is free-standing and has that mean ε, and the sunlight is AM1.5G. The sphere is far smaller than the wavelength, and a value for a range is a mean over photon energy. The dip is the lowest clear local minimum from 390 to 750 nm, and its place is only rough.", "These are the figures of the magnetic order that is given, and can change much with that order. The plasma energy and colour can be far off if the moments are false.", "The lowest plasmon is taken as the first energy at which ε₁ rises through zero with an ε₂ under 2, or under 5 if that zero is sharp. The strongest peak of energy loss can lie far higher. Over 8 eV ε₁ often grazes zero, so the plasmon can be many eV wide, and another zero could have counted. Its energy hasn't been tested against measurement.", "The remaining notes are on the crystal's structure and ground state.", "r²SCAN puts the magnetic metals Cr, Fe and Co too low in energy beside many of their compounds, so one that has been made can seem unstable, most of all where that element is among its competing phases.", "r²SCAN can give a metal moments that are too large, or that the real one lacks, and can choose the wrong order."], "values": {"unscreened_plasma_energy_of_free_electrons_eV": 5.26, "least_unscreened_plasma_energy_over_polarisations_eV": 4.8, "polarisation_of_plasmon_and_onset": "across c", "lowest_plasmon_eV": 15.39, "interband_onset_eV": null, "reflectance_percent": {"450 nm": 48, "550 nm": 50, "633 nm": 51, "650 nm": 51}, "permittivity_at_633_nm": {"ε1": 2.5, "ε2": 19}, "dip_in_reflectance": {"wavelength_nm": 440, "reflectance_percent": 48}, "interband_ε2": {"0.5 eV": 46, "0.75 eV": 28, "1 eV": 24, "1.25 eV": 22, "1.5 eV": 20, "2 eV": 19, "3 eV": 19, "5 eV": 8.9}, "colour_CIELAB": {"L*": 76, "a*": 1, "b*": 1, "C*": 2}, "sunlight_absorbed_by_an_opaque_piece_percent": 42, "daylight_through_a_10_nm_film_percent": 24, "width_of_hyperbolic_range_eV": 0.0, "absorption_of_a_small_sphere_in_water_um2_per_um3": {"400 to 700 nm": 13, "700 to 1350 nm": 6.3}, "mean_interband_ε2_from_800_to_2500_nm": 26}, "structure": {"cell": {"a": 3.078, "c": 9.272}, "sites": [["Zr", "1a", 0, 0, 0], ["Ti", "2g", 0, 0, 0.3387], ["Fe", "1d", 0.5, 0.5, 0.5], ["Fe", "2h", 0.5, 0.5, 0.1845]], "relaxed_in": "r²SCAN", "starting_structure": "a calculated one from the Alexandria database"}, "ground_state": {"method": "r²SCAN", "program": "dft", "energy_above_hull_meV_per_atom": 83, "magnetic_order": "ferrimagnetic"}, "notes_on_the_results": {"notes": ["The free electrons' plasma energy is 5.26 eV (5.5 across c and 4.8 along c). The plasmon is given for light polarised across c, where the crystal conducts best. That polarisation's ε₁ first rises through zero at 1.56 eV, but with an ε₂ of 20 that is too damped to count as a plasmon. The lowest zero that is sharp, or has little loss, is the plasmon at 15.39 eV.", "For light polarised across c, the ε₂ of the transitions between bands is already over 1 at 0.3 eV, the lowest energy that is looked at, so no onset is given. A clear window, in which it stays under 1 just above the plasmon, is looked for only where the plasmon lies under 5 eV.", "At 633 nm, depending on the polarisation, it reflects 49% across c and 54% along c, a contrast of 4 points by the unrounded values.", "The absorption of a small sphere of it in water has no strong, clear peak between 0.5 and 5 eV, but rises to 53 μm² per μm³ by 5 eV. The sphere's plasmon needs ε₁ near −3.5 and a small ε₂."]}, "run_times": {"this_property": ["r²SCAN single point with independent-particle optics (6 atoms, 1,014 k-points, 507-point k-mesh for the optics, 104 bands, k·p interpolation between the k-points, spin-polarised): 58 s on 4 vCPUs (AMD EPYC)."]}}